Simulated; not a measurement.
{"formula": "SnBr2", "space_group": "Pnma", "property": "Bader charges", "method": {"name": "r²SCAN+rVV10, with Bader's analysis of the density", "program": "our DFT code", "known_error": "In our tests on over 100 crystals, our DFT code's and VASP's mean charges of an element differed by 0.01 e in the median, and by about 0.3 e at most, in perchlorates, where our DFT code's match a calculation with all the electrons."}, "notes": ["A Bader charge is not an oxidation state: in a salt it's usually smaller, and in an alloy it also counts how the atoms share the space.", "Our own script averages the atoms' charges, and gives any maximum of the density on a bond between two like atoms of a non-metal or metalloid to those atoms.", "The values leave out spin–orbit coupling.", "The remaining notes are on the crystal's structure and ground state.", "The gap of a halide in r²SCAN+rVV10 is typically 25 to 35% too narrow, by our tests."], "values": {"mean_charges_e": {"Sn": 1.19, "Br": -0.59}, "mean_basin_volumes_Å3": {"Sn": 24.1, "Br": 34.7}}, "structure": {"cell": {"a": 8.574, "b": 4.181, "c": 10.433}, "sites": [["Sn", "4c", 0.1246, 0.25, 0.1684], ["Br", "4c", 0.0118, 0.25, 0.6799], ["Br", "4c", 0.3334, 0.25, 0.4483]], "relaxed_in": "r²SCAN+rVV10", "starting_structure": "a calculated one from the Materials Project"}, "ground_state": {"method": "r²SCAN+rVV10", "program": "our DFT code", "energy_above_hull_meV_per_atom": 0, "magnetic_order": "none"}, "run_times": {"this_property": ["Our DFT code, r²SCAN+rVV10 single point with Bader charges (12 atoms, 120 k-points): 25 s on 4 vCPUs (AMD EPYC)."]}}